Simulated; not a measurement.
{"material": "amorphous La₈₀Mg₁₂Sr₈ oxynitride with 6% N", "nominal_atomic_percent": {"La": 33.91, "Mg": 5.09, "N": 3.46, "O": 54.16, "Sr": 3.39}, "how_its_cells_were_made": "The learned potential PET-MAD-S 1.6 cooled 6 melts of about 98 atoms (starting temperature 3300 to 4100 K) at 72 to 270 K/ps, with its pressure corrected to DFT's, to 45% of their starting temperature, and then to 300 K in a few ps. VASP, in r²SCAN+rVV10 without spin, then relaxed each glass's atoms and volume at 0 K. Springs kept the hot anions from pairing. So fast a quench leaves more disorder than a real glass has, and the composition may really crystallise or unmix.", "cell": "Number 3 of 6. One cell's values scatter about the glass's.", "atoms_in_the_cell": {"La": 33, "Mg": 5, "N": 3, "O": 53, "Sr": 3}, "structure": {"method": "A learned potential's quench, last relaxed in r²SCAN+rVV10 by our DFT code.", "cubic_cell_side_angstrom": 11.815, "positions_angstrom": {"La": [[0.29, 4.01, 2.67], [3.19, 4.94, 0.83], [7.93, 0.69, 10.4], [2.36, 1.38, 0.48], [8.3, 4.28, 11.39], [11.26, 0.34, 8.89], [0.28, 3.56, 10.44], [11.42, 10.42, 0.23], [9.04, 4.73, 4.58], [6.44, 5.73, 1.99], [3.56, 4.02, 4.85], [5.23, 7.17, 10.88], [4.52, 8.09, 4.0], [8.11, 10.14, 1.96], [7.49, 6.2, 7.71], [3.98, 6.48, 7.37], [0.51, 5.12, 6.72], [5.1, 3.11, 10.19], [9.95, 6.85, 1.57], [8.42, 8.86, 10.36], [7.8, 8.33, 4.98], [1.22, 7.56, 9.29], [9.31, 1.71, 2.13], [2.1, 9.98, 6.55], [2.78, 10.56, 9.93], [10.49, 8.89, 7.03], [0.9, 7.43, 4.09], [9.23, 3.06, 7.83], [2.25, 11.39, 3.51], [8.4, 0.13, 5.42], [2.64, 2.23, 7.95], [2.36, 8.29, 1.01], [11.78, 1.76, 5.38]], "Mg": [[4.31, 0.44, 6.23], [6.1, 3.26, 7.24], [10.31, 6.08, 9.77], [10.94, 10.12, 3.43], [5.61, 11.31, 4.04]], "N": [[7.65, 4.2, 6.39], [1.3, 3.45, 0.76], [5.67, 4.58, 11.79]], "O": [[6.5, 8.01, 9.14], [11.71, 8.68, 2.26], [10.21, 11.36, 1.98], [2.2, 10.86, 1.11], [4.64, 1.2, 11.7], [8.12, 6.97, 3.14], [7.15, 10.55, 11.6], [4.07, 10.37, 5.22], [2.68, 4.52, 7.21], [1.72, 6.04, 2.28], [0.67, 10.19, 8.34], [10.29, 7.9, 9.15], [6.97, 2.24, 8.82], [6.19, 9.61, 3.23], [8.84, 5.03, 9.17], [9.75, 10.98, 10.23], [4.68, 4.2, 2.83], [2.59, 8.93, 3.32], [0.3, 10.01, 4.98], [3.77, 11.58, 8.09], [10.58, 3.86, 6.09], [1.32, 3.76, 4.77], [4.51, 2.44, 6.42], [5.76, 7.62, 6.15], [9.57, 8.91, 0.52], [2.11, 0.65, 5.92], [0.18, 5.45, 9.05], [9.26, 6.98, 6.15], [0.74, 7.55, 6.72], [3.22, 8.56, 8.29], [7.72, 2.03, 0.33], [1.07, 8.97, 11.01], [10.5, 5.33, 11.59], [8.28, 9.74, 6.97], [5.45, 4.94, 8.38], [2.76, 2.95, 10.18], [9.93, 2.25, 10.12], [4.3, 0.48, 2.91], [0.7, 1.37, 3.11], [2.85, 6.54, 10.91], [4.62, 7.19, 1.61], [10.02, 0.81, 6.95], [1.04, 0.43, 10.61], [10.98, 5.92, 3.61], [6.22, 11.81, 5.85], [4.09, 9.22, 11.27], [3.21, 6.44, 5.12], [0.39, 2.52, 8.03], [8.66, 4.2, 2.06], [9.62, 2.09, 4.26], [7.42, 0.46, 2.97], [7.67, 6.75, 0.06], [9.18, 9.99, 4.21]], "Sr": [[5.8, 2.17, 1.91], [4.98, 10.82, 0.94], [5.74, 9.79, 7.49]]}}, "density": {"method": "The volume that VASP's r²SCAN+rVV10 gave after the learned potential's quench.", "known_error": "It was 4% from the measured density (root mean square) in 45 oxide glasses and dense films.", "g_per_cm3": 5.9}, "thermal_conductivity": {"method": "Calculated by the harmonic theory of Allen and Feldman, in r²SCAN+rVV10 without spin, by our plane-wave PAW DFT code. That relaxed the cell's atoms again at its volume, to 0.003 eV/Å, and found its force constants by perturbation theory, at 500 eV and Γ. They were interpolated to 4×4×4 wavevectors, with the long-ranged forces of the Born charges. A mode's diffusivity sums its couplings to the others by the heat flux, and we gave that sum's delta function a Gaussian's standard deviation of 0.8 meV, which is four spacings of the lower half of the modes. The modes have Bose–Einstein statistics, and the structure is frozen at every temperature. Anharmonicity, the long free paths of sound waves, any electrons' heat and a film's interfaces are left out.", "known_error": "It usually reads low, and it failed its check on films. For about 55 bulk oxide glasses at room temperature, it gave a median 0.8 of the measured value, and 0.65 to 1.1 for eight in ten. About a quarter of those were measured as diffusivities, which we multiplied by our own heat capacities. For 19 oxide and nitride films the median was 0.8 too, but that range was 0.5 to 1.6, and it predicted the changes between one laboratory's films no better than assuming none. In–Zn and In–Ga–Zn oxides read 0.45 to 0.75, and no oxide of Hf or Zr could be checked. Other temperatures are nearly unchecked, and the cold values can be much lower still, as Si₃N₄'s was at 100 K.", "cautions": ["Some of these results are doubtful; see the notes after them."], "at_300_k_w_per_m_k": 0.762, "along_x_y_and_z_at_300_k_w_per_m_k": [0.773, 0.736, 0.776], "by_temperature_w_per_m_k": {"100 K": 0.453, "150 K": 0.589, "200 K": 0.673, "250 K": 0.727, "300 K": 0.762, "400 K": 0.802, "500 K": 0.823, "600 K": 0.834}, "notes_on_the_results": {"cautions": ["In this cell, some interpolated modes away from Γ are imaginary, and are left out."]}}, "dielectric_response": {"method": "Perturbation theory in r²SCAN+rVV10 by our DFT code, on a shifted 2×2×2 mesh, with the ions' part from the harmonic modes at Γ. One soft mode can dominate that part in a cell.", "known_error": "These weren't themselves checked against measurements. In 356 oxide cells both constants were a median 2% above those of a method in VASP, whose static constant erred by about 25% against measured oxides. That one was 1.6 to 1.8 times too high for five of nine films with much La or Zr, and only 0.4 to 0.6 of the four highest measured constants, those of Nb₂O₅, SrTa₂O₆, LaLuO₃ and a bismuth borate.", "electronic_dielectric_constant": 4.38, "static_dielectric_constant": 29.7, "mean_born_charges_e": {"La": 3.98, "Mg": 1.96, "N": -3.32, "O": -2.62, "Sr": 2.5}}, "notes_on_the_results": {"remarks": ["2 of the 6 melts showed Bragg peaks at first, and ended amorphous only when cooled again, faster."]}, "run_times": ["r²SCAN+rVV10 relaxation, perturbation theory with a field and Allen–Feldman sums in our DFT code (97 atoms): 751 s on 16 vCPUs (AMD EPYC)."]}